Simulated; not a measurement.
{"formula": "Tl2NiMn2O6", "space_group": "R-3", "property": "magnetic ground state among collinear orders", "method": {"name": "r²SCAN+U+rVV10 (U = 2.4 eV on Ni and 1.7 eV on Mn)", "program": "dft", "known_error": "On oxides and halides with a U in our tests, it told rightly whether a magnet has a net moment or is an antiferromagnet in 158 of 184, missed measured ordered moments by 0.3 μB on average, and gave an order to 10 of 11 that really have none. Its competing phases and elements may have used any of our builds. Put on one zero, their energies agreed within 0.13 meV per atom in nine of ten, but about one magnetic run in fifty ended in another state."}, "notes": ["The moments are spins alone, and a site's is that within a sphere whose radius is about 0.4 of its atom's shortest bond.", "The values with spin–orbit coupling rest on a further run, with no atom moved and the spins started along c. All the others leave it out.", "In our tests on oxides, the gap in r²SCAN with a U missed measured ones by 0.5 eV on average, and was about as often too wide as too narrow."], "caution": "Some of these results are doubtful; see the notes after them.", "values": {"magnetic_order": "ferrimagnetic", "kind_of_order_is_decided_in_this_method": false, "net_moment_μB_per_formula_unit": 4.0, "magnetisation_T": 0.29, "site_moments_μB": {"Ni": -1.62, "Mn": 2.67, "O": -0.08}, "with_spin_orbit": {"sizes_of_spin_moments_μB": {"Ni": 1.62, "Mn": 2.67}, "net_spin_moment_μB_per_formula_unit": 4.0}, "without_it_on_the_same_k_points": {"sizes_of_spin_moments_μB": {"Ni": 1.62, "Mn": 2.67}, "net_spin_moment_μB_per_formula_unit": 4.0}, "list_of_orders": [{"order": "the ground state's order (spins opposed in all of the Mn–Ni pairs at 2.88 Å, all at 7.45 Å and none of the Mn–Mn pairs at 7.45 Å)", "energy_meV_per_magnetic_atom": -18.2}, {"order": "spins opposed in all of the Mn–Ni pairs at 2.88 Å, none at 7.45 Å and all of the Mn–Mn pairs at 7.45 Å", "energy_meV_per_magnetic_atom": -18.1}, {"order": "spins opposed in 2/3 of the Mn–Ni pairs at 2.88 Å, none at 7.45 Å and none of the Mn–Mn pairs at 7.45 Å", "energy_meV_per_magnetic_atom": -10.6}, {"order": "parallel spins", "energy_meV_per_magnetic_atom": 0}]}, "structure": {"cell": {"a": 4.997, "c": 22.272}, "sites": [["Tl", "6c", 0, 0, 0.1275], ["Ni", "3a", 0, 0, 0], ["Mn", "6c", 0, 0, 0.3333], ["O", "18f", 0, 0.3545, 0.9542]], "relaxed_in": "r²SCAN+U+rVV10 (U = 2.4 eV on Ni and 1.7 eV on Mn)", "starting_structure": "a calculated one, made by putting other elements into a structure from the Materials Project or the Crystallography Open Database and relaxing it with the learned potential PET-OMat"}, "ground_state": {"method": "r²SCAN+U+rVV10", "program": "dft", "energy_above_hull_meV_per_atom": 8}, "notes_on_the_results": {"notes": ["By their coarse meshes of k-points, the list's energies can be several meV off.", "The magnetic order is undecided, since the lowest states are too close to rank with confidence. One of them has opposed spins and no net moment, and the values are for another. Spins are opposed in all of the Mn–Ni pairs at 2.89 Å.", "This is the lowest state found from 11 collinear starts. The list's distances and energies, per Ni or Mn atom, are from rougher runs with fewer k-points, on the structure relaxed from parallel spins. With the two compared states relaxed and with the full k-points, this state lies 19.2 meV per Ni or Mn atom below parallel spins. The gap depends on the order: in r²SCAN+U+rVV10 and on the same k-points, another state, with opposed spins and no net moment, has a gap that is 0.15 eV wider. The list leaves out further states, from −10.4 up."]}}